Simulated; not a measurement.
{"molecule": "VMe", "what": "How methylvanadium ionises, takes up an electron and breaks into ions, in the gas", "formula": "CH3V", "ligands": {"Me": "methyl"}, "about": "Each species is calculated as one molecule in vacuum, in its lowest form found. Molecules are chosen to fill series, and some have never been made.", "series": ["The ions of MMe, in the gas", "The ions of VX, in the gas", "The ions of VMeₙ, in the gas", "Ions by the loss of Me from MMe, in the gas", "Ions by the loss of X from VX, in the gas", "Ions by the loss of Me from VMeₙ, in the gas"], "method": {"program": "PySCF 2.15.1, with density fitting. Our own code converges most of its orbitals, by direct minimisation, moves the atoms, and does some of its sums in a faster order.", "structures": "Relaxed in ωB97X-D3(BJ) and def2-TZVP (def2-SVP on C and H past 12 atoms), with core potentials beyond Kr, and with diffuse s and p functions for an anion. Differences of its forces gave the harmonic vibrations. Hirshfeld's charges and spins rest on spherical, spin-restricted Hartree–Fock atoms in their ground configurations, with fractional fillings.", "search": "A neutral's shapes, conformers and spins were searched with the learned potential OrbMol-v2, and then with DFT. Each ion was relaxed in its likely spins, first in def2-SVP, from the neutral's structure, from forms that the potential proposed and, with up to 8 atoms, from stretched and bent ones. It's the lowest form that any start reached, even if its bonds changed. Other isomers weren't searched for, and may lie lower.", "energies": "Differences of single points on those structures, with all electrons and scalar relativity (X2C), in x2c-TZVPPall with diffuse s, p and d functions (on H, x2c-TZVPall with a diffuse s). Each electronic state is the lowest found in ωB97X-D3(BJ), and the other methods start from it. Open shells are unrestricted, and so is a singlet where that was found to lower it. The main method is ωB97M-V, whose VV10 term is added after convergence, and B2GP-PLYP is a double hybrid. Each species has the spin that is lowest in ωB97M-V, unless all three other functionals put another lower. PBE0, and r²SCAN more so, tend to spread a hole or an extra electron too widely, which makes such ions too stable. An anion counts only if it holds its electron, in ωB97M-V and at its own structure, since the energy of one that doesn't depends on the basis.", "CCSD(T)": "On BHandHLYP's determinant of the same state, in x2c-QZVPPall with diffuse s to f functions (on H, x2c-TZVPPall with diffuse s and p). The empty orbitals are cut to the natural ones with fillings over about 10⁻⁴, and MP2 adds the rest. The valence is correlated, with the outer core of groups 1 to 12 and the filled d shell of groups 13 and 14. It isn't extrapolated to a complete basis.", "shared_terms": "Every method's value includes the same spin–orbit shift, from two-component X2C with Boettger's screening, in a split-valence basis, with 30% exact and 70% non-collinear Slater exchange, whose spin part is scaled where a transition metal's spin would otherwise change. In tests that scaling itself lowered a state by up to 0.14 eV (2% of an ionisation energy), and which states had it isn't recorded. The shift can also miss much of a degenerate level's lowering, which matters most in small radicals of heavy metals. Adiabatic values and thresholds are for 0 K, with the same unscaled zero-point energies. Vertical ones have none. An affinity is positive where the anion lies below the neutral.", "neutrals_whose_search_was_refined_in_PBE0-D3(BJ)_in_dft": ["CH3"]}, "checks_against_measurements": ["On 24 measured vertical ionisation energies of transition metals' compounds (d⁰ and d¹⁰ halides and oxides, metallocenes and two carbonyls), ωB97M-V is off by a mean of 0.22 eV (2.3%), which passes the limit of 5% that was set beforehand, as do its trends. It had no case like this one, so this counts as unchecked.", "On 23 measured adiabatic ionisation energies of transition metals' compounds (small oxides, carbonyls, Cp compounds and three monofluorides), ωB97M-V is off by a mean of 0.22 eV (2.9%), which passes the limit of 5% that was set beforehand, as do its trends. It had no case like this one, so this counts as unchecked.", "On 36 measured adiabatic electron affinities of transition metals' compounds (mostly oxides and carbonyls, with only two halides), ωB97M-V is off by a mean of 0.20 eV (9.8%), which passes the limit of 12% that was set beforehand, as do its trends. It had no case like this one, so this counts as unchecked.", "On 14 measured vertical detachment energies (two thirds of them of metal halides' closed-shell anions), ωB97M-V is off by a mean of 0.13 eV (2.7%), but that is too few to judge. It gave no value for 1 more. Its mean signed error is -2.0%, and its largest is 0.22 eV. Its differences between related molecules are 17% off, and 5 of the 5 that are clearly not zero have the right sign. The other methods' mean errors are PBE0-D3(BJ) 11.1% on 14, r²SCAN-D4 15.0% on 14, B2GP-PLYP-D3(BJ) 5.4% on 14, CCSD(T) 1.2% on 14.", "On 16 measured thresholds of dissociative ionisation (of halomethanes, three hydrides and three carbonyls), ωB97M-V is off by a mean of 0.25 eV (2.1%), which passes the limit of 3% that was set beforehand, as do its trends. It had no case like this one, so this counts as unchecked.", "Vertical affinities and the other thresholds have no check of their own."], "check_of_the_search": "120 of these molecules, of up to 25 atoms, were drawn at random and calculated again from other starts, with twice the search. Of 63 main-group ones, 59 kept their ionisation energies and adiabatic affinity within 0.05 eV (about 0.5% of an ionisation energy), and in 1 a value changed by over 0.2 eV or only one search found the ion. Of 57 with a transition metal, 54 kept their ionisation energies and adiabatic affinity within 0.05 eV (about 0.5% of an ionisation energy), and in none a value changed by over 0.2 eV or only one search found the ion.", "check_in_a_second_code": "Psi4 1.11 repeated ωB97M-V's single points for 56 small molecules drawn at random, from its own first guess and with no search for the electronic state. Of 99 adiabatic ionisation energies and affinities, 88 agree within 0.02 eV (about 0.2% of an ionisation energy, or 1% of an affinity), and 9 differ by over 0.1 eV. In 8 of those Psi4's total energies are the higher, as they would be if it stopped in a higher state. The median difference is 0.3 meV. ", "doubts": ["Some of these results are doubtful; see the notes after them."], "ionisation": {"vertical_ionisation_energy": {"eV": {"ωB97M-V": 6.72, "PBE0-D3(BJ)": 6.89, "r²SCAN-D4": 7.03, "B2GP-PLYP-D3(BJ)": 6.71, "CCSD(T)": 6.79}, "agreement": "They agree on its sign, and span 0.32 eV (5% of ωB97M-V's).", "of_which_eV": {"spin–orbit": 0.0}}, "adiabatic_ionisation_energy": {"eV": {"ωB97M-V": 6.67, "PBE0-D3(BJ)": 6.83, "r²SCAN-D4": 6.96, "B2GP-PLYP-D3(BJ)": 6.66, "CCSD(T)": 6.74}, "agreement": "They agree on its sign, and span 0.30 eV (4% of ωB97M-V's).", "of_which_eV": {"zero-point": -0.02, "spin–orbit": 0.0}}, "the_ion's_relaxation_from_the_neutral's_structure_in_ωB97M-V_eV": -0.03, "the_orbital_that_is_emptied_in_ωB97M-V": {"percent_on": {"V 4s": 70, "V 3d": 26}, "rms_radius_Å": 1.8, "without_that_electron_it_is_a": "quartet"}}, "attachment": {"vertical_electron_affinity": {"eV": {"ωB97M-V": 0.63, "PBE0-D3(BJ)": 0.46, "r²SCAN-D4": 0.45, "B2GP-PLYP-D3(BJ)": 0.58, "CCSD(T)": 0.75}, "agreement": "They agree on its sign, and span 0.30 eV (48% of ωB97M-V's).", "of_which_eV": {"spin–orbit": 0.0}}, "adiabatic_electron_affinity": {"eV": {"ωB97M-V": 0.66, "PBE0-D3(BJ)": 0.48, "r²SCAN-D4": 0.46, "B2GP-PLYP-D3(BJ)": 0.61, "CCSD(T)": 0.78}, "agreement": "They agree on its sign, and span 0.32 eV (48% of ωB97M-V's).", "of_which_eV": {"zero-point": 0.02, "spin–orbit": 0.0}}, "anion's_vertical_detachment_energy": {"eV": {"ωB97M-V": 0.66, "PBE0-D3(BJ)": 0.49, "r²SCAN-D4": 0.47, "B2GP-PLYP-D3(BJ)": 0.62, "CCSD(T)": 0.79}, "agreement": "They agree on its sign, and span 0.32 eV (48% of ωB97M-V's).", "of_which_eV": {"spin–orbit": 0.0}}, "the_ion's_relaxation_from_the_neutral's_structure_in_ωB97M-V_eV": -0.01, "the_extra_electron's_orbital_in_the_relaxed_anion_in_ωB97M-V": {"percent_on": {"V 4s": 68, "V 3d": 5, "beyond the free atoms' filled and partly filled shells": 21}, "rms_radius_Å": 2.9, "without_that_electron_it_is_a": "quintet"}}, "breaking": {"a_threshold_is": "The least energy that an electron has to bring, for two parts at rest in their lowest forms. An ion can appear later than that, since no barrier or rate of breaking is calculated, and attachment happens only at the molecule's resonances, which aren't calculated either. A negative threshold means that the step gives out energy. To break a bond into neutrals or an ion pair, an electron usually has to excite the molecule first, which can take several eV more than the energy given. Only the breaks that are listed were calculated, and another, such as one within a ligand or the loss of H2 or HX, may need less.", "breaks": [{"parts": [{"species": "V", "name": "vanadium atom", "spins": {"V": "quartet", "V⁺": "quintet", "V⁻": "quintet"}, "in_ωB97M-V_eV": {"adiabatic ionisation energy": 6.62, "adiabatic electron affinity": 0.45}}, {"species": "CH3", "name": "methyl radical", "spins": {"CH3": "doublet", "CH3⁺": "singlet", "CH3⁻": "singlet"}, "in_ωB97M-V_eV": {"adiabatic ionisation energy": 9.74, "adiabatic electron affinity": 0.05}}], "thresholds": [{"bond dissociation energy at 0 K": "VMe → V + CH3", "eV": {"ωB97M-V": 2.22, "PBE0-D3(BJ)": 2.63, "r²SCAN-D4": 2.73, "B2GP-PLYP-D3(BJ)": 2.09, "CCSD(T)": 2.14}, "agreement": "They agree on its sign, and span 0.64 eV (29% of ωB97M-V's).", "of_which_eV": {"zero-point": -0.1, "spin–orbit": -0.02}}, {"dissociative ionisation": "e⁻ + VMe → V⁺ + CH3 + 2 e⁻", "eV": {"ωB97M-V": 8.84, "PBE0-D3(BJ)": 9.0, "r²SCAN-D4": 9.11, "B2GP-PLYP-D3(BJ)": 8.77, "CCSD(T)": 9.0}, "agreement": "They agree on its sign, and span 0.34 eV (4% of ωB97M-V's).", "of_which_eV": {"zero-point": -0.1, "spin–orbit": 0.0}, "dissociation_energy_of_VMe⁺_into_these_in_ωB97M-V_eV": 2.17}, {"dissociative ionisation": "e⁻ + VMe → V + CH3⁺ + 2 e⁻", "eV": {"ωB97M-V": 11.95, "PBE0-D3(BJ)": 12.62, "r²SCAN-D4": 12.88, "B2GP-PLYP-D3(BJ)": 11.86, "CCSD(T)": 11.94}, "agreement": "They agree on its sign, and span 1.02 eV (9% of ωB97M-V's).", "of_which_eV": {"zero-point": -0.06, "spin–orbit": -0.02}, "dissociation_energy_of_VMe⁺_into_these_in_ωB97M-V_eV": 5.28}, {"dissociative attachment": "e⁻ + VMe → V⁻ + CH3", "eV": {"ωB97M-V": 1.77, "PBE0-D3(BJ)": 1.84, "r²SCAN-D4": 1.82, "B2GP-PLYP-D3(BJ)": 1.76, "CCSD(T)": 1.76}, "agreement": "They agree on its sign, and span 0.08 eV (5% of ωB97M-V's).", "of_which_eV": {"zero-point": -0.1, "spin–orbit": 0.0}, "dissociation_energy_of_VMe⁻_into_these_in_ωB97M-V_eV": 2.43}, {"dissociative attachment": "e⁻ + VMe → V + CH3⁻", "eV": {"ωB97M-V": 2.17, "PBE0-D3(BJ)": 2.71, "r²SCAN-D4": 2.86, "B2GP-PLYP-D3(BJ)": 2.14, "CCSD(T)": 2.08}, "agreement": "They agree on its sign, and span 0.78 eV (36% of ωB97M-V's).", "of_which_eV": {"zero-point": -0.13, "spin–orbit": -0.02}, "dissociation_energy_of_VMe⁻_into_these_in_ωB97M-V_eV": 2.83}, {"ion pair": "e⁻ + VMe → V⁺ + CH3⁻ + e⁻", "eV": {"ωB97M-V": 8.79, "PBE0-D3(BJ)": 9.07, "r²SCAN-D4": 9.24, "B2GP-PLYP-D3(BJ)": 8.81, "CCSD(T)": 8.94}, "agreement": "They agree on its sign, and span 0.45 eV (5% of ωB97M-V's).", "of_which_eV": {"zero-point": -0.13, "spin–orbit": 0.0}}]}], "notes": ["In ωB97M-V the lowest dissociative ionisation here is e⁻ + VMe → V⁺ + CH3 + 2 e⁻, at 8.84 eV. It's the lowest in the other methods too.", "In ωB97M-V the lowest dissociative attachment here is e⁻ + VMe → V⁻ + CH3, at 1.77 eV. It's the lowest in the other methods too."]}, "structures": [{"species": "VMe", "spin": "quintet", "⟨S²⟩_in_ωB97M-V": 6.02, "spins_relaxed": ["singlet", "triplet", "quintet"], "starts_relaxed": {"by the learned potential": 30, "by DFT": 15}, "in_ωB97X-D3(BJ)": {"parts": [{"part": "V", "count": 1, "Hirshfeld_charge_e": 0.26, "Hirshfeld_spin": 3.94}, {"part": "Me", "count": 1, "distances_Å": {"V–C": 2.095}, "Hirshfeld_charge_e": -0.26, "Hirshfeld_spin": 0.06}], "zero_point_energy_eV": 0.912, "harmonic_wavenumbers_cm⁻¹": "453 497 528 1186 1443 1452 3004 3062 3093", "atoms_Å": "V 0.000 0.000 0.000; C 2.022 -0.416 0.354; H 2.184 -0.826 1.361; H 2.425 -1.147 -0.360; H 2.641 0.489 0.273"}}, {"species": "VMe⁺", "spin": "quartet", "⟨S²⟩_in_ωB97M-V": 3.78, "spins_relaxed": ["doublet", "quartet", "sextet"], "starts_relaxed": {"by the learned potential": 18, "by DFT": 5}, "in_ωB97X-D3(BJ)": {"parts": [{"part": "V", "count": 1, "Hirshfeld_charge_e": 1.05, "Hirshfeld_spin": 3.0}, {"part": "Me", "count": 1, "distances_Å": {"V–C": 2.033}, "Hirshfeld_charge_e": -0.05, "Hirshfeld_spin": 0.0}], "zero_point_energy_eV": 0.889, "harmonic_wavenumbers_cm⁻¹": "370i 475 564 1233 1421 1432 3023 3076 3119", "atoms_Å": "V 0.000 0.000 0.000; C 0.960 0.297 -1.767; H 0.324 -0.046 -2.593; H 1.911 -0.243 -1.820; H 1.163 1.365 -1.916"}}, {"species": "VMe⁻", "spin": "quartet", "⟨S²⟩_in_ωB97M-V": 3.85, "spins_relaxed": ["doublet", "quartet", "sextet"], "starts_relaxed": {"by the learned potential": 24, "by DFT": 6}, "in_ωB97X-D3(BJ)": {"parts": [{"part": "V", "count": 1, "Hirshfeld_charge_e": -0.55, "Hirshfeld_spin": 2.98}, {"part": "Me", "count": 1, "distances_Å": {"V–C": 2.149}, "Hirshfeld_charge_e": -0.45, "Hirshfeld_spin": 0.02}], "zero_point_energy_eV": 0.889, "harmonic_wavenumbers_cm⁻¹": "429 442 452 1136 1443 1444 2949 3017 3019", "atoms_Å": "V 0.000 0.000 0.000; C 2.077 -0.410 0.367; H 2.245 -0.817 1.379; H 2.491 -1.144 -0.346; H 2.696 0.500 0.283"}}], "notes_on_the_results": {"doubts": ["VMe⁺ keeps 1 imaginary mode, of up to 370i cm⁻¹, which pushing the atoms that way didn't remove.", "The methods disagree on the spin of V: the sextet is lower in PBE0-D3(BJ) and r²SCAN-D4, by up to 0.53 eV. The relaxed V is taken as the quartet in every method."]}, "run_times": ["search over shapes, conformers and spins, with the learned potential OrbMol-v2 (5 atoms): 14 s on 4 vCPUs (AMD EPYC).", "ωB97X-D3(BJ) relaxations of a neutral species, with its vibrations, and its single points in four functionals and with spin–orbit coupling, and its ions at that structure, its Hartree–Fock orbitals and its dipole in small fields, in PySCF, 3 runs (1 to 5 atoms): 35 to 382 s each on 4 vCPUs (AMD EPYC).", "CCSD(T) in a quadruple-zeta basis, in PySCF, 9 runs (1 to 5 atoms): 9 to 308 s each on 4 vCPUs (AMD EPYC).", "search over the ions' shapes, conformers and spins, with the learned potential OrbMol-v2, 2 runs (4 to 5 atoms): 24 to 25 s each on 4 vCPUs (AMD EPYC).", "ωB97X-D3(BJ) relaxations of a cation, with its vibrations, and its single points in four functionals and with spin–orbit coupling, in PySCF, 3 runs (1 to 5 atoms): 17 to 292 s each on 4 vCPUs (AMD EPYC).", "ωB97X-D3(BJ) relaxations of an anion, with its vibrations, and its single points in four functionals and with spin–orbit coupling, in PySCF, 3 runs (1 to 5 atoms): 29 to 241 s each on 4 vCPUs (AMD EPYC)."]}